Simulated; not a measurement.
{"fragment": "Hacac", "formula": "C5H8O2", "abbreviations": {"Hacac": "acetylacetone (enol), C5H8O2"}, "face": "Mo(111)", "about": "Part of a network of reactions for the thermal atomic layer deposition of Mo on itself. The slab was cut from the crystal at rev-vdW-DF2's lattice (a = 3.149 Å), and is 9.7 Å thick, with its lowest 50% of atoms held. In rev-vdW-DF2 its surface energy is 8% above that of the lowest face that was tried, (110). In rev-vdW-DF2's tests of this slab with Cl, CO and an adatom, a finer k-mesh than the energies' moved an energy of adsorption by up to 0.03 eV (1.5%), a wider cell (where the site was the same) by 0.010 eV (0.6%), and more held layers by 0.06 eV (3.7%), where the percentages are of those energies' mean size.", "method": "Plane-wave PAW DFT. rev-vdW-DF2 made the structures and vibrations, from starts that learned potentials proposed, and r²SCAN+rVV10, optB88-vdW and RPBE are single points on those structures. optB88-vdW is close kin to rev-vdW-DF2, so their agreement shows little, and RPBE has no dispersion, so it binds large fragments too weakly. A star marks what is adsorbed. Each fragment is alone in its cell on a clean face, where a film that grows is crowded and rough. Energies are electronic, with no zero-point energy unless they say so. The slab is Mo84, with its lowest 42 atoms held, in a cell of 1.20 nm² by 27.5 Å, with a dipole correction. Its k-mesh is 2×2 shifted for structures and 3×3 shifted for energies, which are extrapolated from a Gaussian smearing of 0.2 eV. Each energy had a search for lower electronic states. rev-vdW-DF2's also tested for a magnet, and the other methods have spin only where it found one. Free molecules and solids were relaxed in rev-vdW-DF2 too, in cells and meshes of their own, and each method has one cutoff for them and the slab. Atoms count as bonded within 1.22 times the sum of their covalent radii plus 0.1 Å, and hollows of different stacking aren't told apart. Wavenumbers are with the slab held still, so by the reduced mass the stretch of a bond to one of its atoms is too low, by up to about half where that atom is much the lighter.", "search": "The learned potential PET-MAD relaxed 112 starts, which were made by docking it at random sites. It then tried 96 changes to the lowest. Another learned potential relaxed 144 more starts. DFT relaxed 5 of the proposed structures.", "known_errors": ["Against 9 binding energies of H, O and small molecules on Ru, Rh and Ir, derived from measurements, the mean absolute error was 0.33 eV (29% of the mean size) in rev-vdW-DF2, 0.49 (43%) in r²SCAN+rVV10, 0.33 (29%) in optB88-vdW and 0.29 (25%) in RPBE. In rev-vdW-DF2, all of them were too strong. RPBE's error is mostly that of NH₃ and two alkanes, which it binds too weakly or not at all. In rev-vdW-DF2, 7 differences between them of over 0.2 eV (0.61 on average) were 25% off, and 100% had the right sign. So rev-vdW-DF2 missed our pass mark (0.2 eV and 25%, with differences under 50% off and 85% right in sign). Trends between faces are barely tested. No measured case had a halogen, a precursor or a large ligand, or was on Mo or a compound.", "A random 75 early fragments were searched again, about three times as hard and from another seed. In rev-vdW-DF2 that found a state over 0.1 eV lower (3% of a mean formation energy) in 6 of them, by at most 0.8 eV. The larger ones among them had had about 50 to 65 starts on PET-MAD, where later ones have 112."], "adsorption_energy_eV": {"reaction": "Hacac(g) → Hacac*", "rev-vdW-DF2": -2.5, "r²SCAN+rVV10": -2.89, "optB88-vdW": -2.52, "RPBE": -0.76, "range": "2.13 eV, 98% of their mean size (0.39 eV without RPBE)", "signs": "agree"}, "formation_energy_eV": {"reaction": "5 CH4(g) + 2 H2O(g) → Hacac* + 8 H2(g)", "rev-vdW-DF2": 2.8, "r²SCAN+rVV10": 3.13, "optB88-vdW": 2.71, "RPBE": 5.36, "range": "2.65 eV, 76% of their mean size (0.42 eV without RPBE)", "signs": "agree"}, "desorption": {"about": "Whole, by detailed balance with an ideal gas, assuming that every collision sticks with no barrier, on 15 sites a nm². It may react sooner. The adsorbate's atoms vibrate harmonically on a rigid slab, with imaginary modes and those under 50 cm⁻¹ raised to that, which understates the entropy of what is loosely bound.", "°C": [200, 300, 400], "rev-vdW-DF2_zero_point_change_on_adsorbing_eV": -0.07, "free_energy_of_adsorption_at_10_Pa_eV": {"rev-vdW-DF2": [-1.06, -0.76, -0.45], "r²SCAN+rVV10": [-1.46, -1.15, -0.85], "optB88-vdW": [-1.09, -0.78, -0.48], "RPBE": [0.68, 0.99, 1.29]}, "log10_rate_constant_per_s": {"rev-vdW-DF2": [-7.4, -2.8, 0.4], "r²SCAN+rVV10": [-11.6, -6.3, -2.5], "optB88-vdW": [-7.7, -3.0, 0.3], "RPBE": [11.1, 12.5, 13.5], "range": [22.7, 18.8, 16.0], "range_without_RPBE": [4.2, 3.5, 2.9]}}, "in_rev-vdW-DF2": {"bonded": "C to 2 Mo (×2); O to 1 Mo (×2); C to 1 Mo", "bonds_to_the_slab_Å": {"C5–Mo(s)": [2.48, 2.6], "O6–Mo(s)": [2.02], "C7–Mo(s)": [2.15], "C9–Mo(s)": [2.43, 2.62], "O14–Mo(s)": [2.22]}, "own_bonds_Å": {"C1–C5": 1.52, "C5–O6": 1.41, "C5–C7": 1.46, "C7–C9": 1.46, "C9–C10": 1.52, "C9–O14": 1.48}, "bader_charge_e": -1.33, "bader_charges_e": {"C1": 0.01, "C5": 0.28, "O6": -1.09, "C7": -0.23, "C9": 0.14, "C10": 0.02, "O14": -1.1}, "work_function_eV": {"clean": 4.27, "with_it": 3.95}, "d_band_centre_of_the_bonded_atoms_when_clean_eV": -0.14, "largest_move_of_a_slab_atom_Å": 0.16, "wavenumbers_cm-1": "91 111 119 157 177 213 233 242 246 281 324 348 408 430 493 529 581 697 738 785 802 902 978 984 1008 1011 1095 1153 1172 1312 1324 1338 1397 1402 1414 1432 1433 2831 2875 2910 2925 2926 2995 2997 3003", "poses_and_their_eV_above_it_on_the_structures_mesh": [["C to 2 Mo (×2); O to 1 Mo (×2); C to 1 Mo", 0.0], ["C to 2 Mo (×2); O to 1 Mo (×2); C to 1 Mo", 0.11], ["O to 1 Mo (×2); C to 2 Mo (×2)", 0.19]], "structure_Å": "C1 0.00 0.00 2.49; H2 0.10 -0.31 3.54; H3 -0.77 -0.67 2.05; H4 -0.35 1.04 2.45; C5 1.33 -0.16 1.76; O6 1.71 -1.52 1.71; C7 2.36 0.79 2.15; H8 2.09 1.60 2.85; C9 3.76 0.67 1.76; C10 4.73 1.52 2.57; H11 4.75 1.20 3.62; H12 4.43 2.58 2.52; H13 5.76 1.43 2.18; O14 4.24 -0.73 1.80; H15 3.40 -1.28 1.81; Mo(s) 0.51 -0.31 -0.70; Mo(s) 2.17 1.50 0.13; Mo(s) 1.41 -2.70 0.10; Mo(s) 4.64 1.11 -0.67; Mo(s) 5.46 -1.35 0.06"}, "run_times": ["a search for a fragment's poses with the learned potential PET-MAD (99 atoms): 665 s on 16 vCPUs (AMD EPYC).", "relaxations with a learned potential, and not DFT (99 atoms): 34 s on one shared H100.", "rev-vdW-DF2 relaxation of a slab, 6 runs (84 to 99 atoms): 71 to 400 s each on 16 vCPUs (AMD EPYC, Intel Xeon).", "rev-vdW-DF2 single point on a slab, with a search for lower electronic states, 3 runs (84 to 99 atoms): 73 to 595 s each on 16 vCPUs (AMD EPYC, Intel Xeon).", "r²SCAN+rVV10 single point on a slab, with a search for lower electronic states, 2 runs (84 to 99 atoms): 220 to 250 s each on 16 vCPUs (AMD EPYC).", "optB88-vdW single point on a slab, with a search for lower electronic states, 2 runs (84 to 99 atoms): 70 to 104 s each on 16 vCPUs (AMD EPYC).", "RPBE single point on a slab, with a search for lower electronic states, 2 runs (84 to 99 atoms): 80 to 82 s each on 16 vCPUs (AMD EPYC).", "rev-vdW-DF2 force constants of an adsorbate by finite differences in the DFT code, 3 runs (99 atoms): 849 to 2,410 s each on 16 vCPUs (AMD EPYC)."]}